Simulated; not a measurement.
{"formula": "ZnTiSb2O6", "space_group": "Pm", "property": "band gap", "method": {"name": "HSE06, without phonons or spin–orbit coupling, but for the values that name the coupling", "program": "dft", "known_error": "In our tests on 25 oxides of early transition metals to which it gave 2 to 4 eV, HSE06 missed the measured gap, mostly an edge of absorption, by 0.4 eV on average, and was usually too wide."}, "notes": ["HSE06's band edges were sought on its k-mesh, at points where the ground state's bands lie at or near their edges, and where its own levels pointed to a narrower gap. So a place that symmetry doesn't fix is usually taken from those bands, and is only rough.", "The change that spin–orbit coupling makes to the gap is from HSE06 made self-consistent with it.", "Coordinates of k are in the reciprocal axes of the conventional cell."], "values": {"band_gap_eV": 3.92, "gap_type": "indirect", "valence_top_at": "near k = (0.02, 0.47, −0.5)", "conduction_bottom_at": "zone-boundary point k = (0.5, 0, 0)", "least_direct_gap_eV": 4.15, "least_direct_gap_at": "near k = (0, 0.43, 0.5)", "band_gap_with_spin_orbit_eV": 3.9, "least_direct_gap_with_spin_orbit_eV": 4.09}, "structure": {"cell": {"a": 4.679, "b": 5.447, "c": 5.498, "beta": 94.56}, "sites": [["Zn", "1a", 0, 0, 0], ["Ti", "1b", 0.0207, 0.5, 0.4679], ["Sb", "1a", 0.4331, 0, 0.6009], ["Sb", "1b", 0.4233, 0.5, 0.0648], ["O", "1a", 0.5918, 0, 0.9419], ["O", "1b", 0.6389, 0.5, 0.4183], ["O", "2c", 0.1377, 0.2478, 0.6974], ["O", "2c", 0.147, 0.2734, 0.2149]], "relaxed_in": "r²SCAN", "starting_structure": "a calculated one from the Alexandria database"}, "ground_state": {"method": "r²SCAN", "program": "dft", "energy_above_hull_meV_per_atom": 81, "band_gap_eV": 3.0, "band_gap_with_spin_orbit_eV": 2.98, "magnetic_order": "none"}, "run_times": {"this_property": ["HSE06 single point with band energies, 2 runs (10 atoms): 11 s (36 k-points, bands at 2 k-points) and 19 s (60 k-points, bands at 9 k-points) on 16 vCPUs (AMD EPYC).", "HSE06+SOC single point with band energies (10 atoms, 36 k-points, bands at 2 k-points): 71 s on 16 vCPUs (AMD EPYC).", "Together these used 27 vCPU-minutes."]}}